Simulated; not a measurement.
{"formula": "SrAl3CmO7", "space_group": "Cmm2", "property": "altermagnetism and spin splitting", "method": {"name": "r²SCAN", "program": "dft", "known_error": "Its classing of a given order agreed with a second analysis for all 137 antiferromagnets in our tests, and r²SCAN overstated the largest splitting by 40% in the one metal that we set against photoemission (Yang et al., arXiv:2405.12575)."}, "notes": ["These values belong to the calculated collinear order, which may well not be the real one, and another order would have others.", "In the calculated order, spins are opposed in all of the Cm–Cm pairs at 3.57 Å and in none at 5.18 Å. The real crystal's pattern can be another.", "The remaining notes are on the crystal's structure and ground state.", "Nearly all the compounds of Cm from which the hull is built are copies of like elements' compounds, so a missing competing phase is likelier than usual.", "The gap in r²SCAN is typically 20 to 30% too narrow, by our tests.", "With spin–orbit coupling a gap in r²SCAN is usually too narrow, so it needn't be nearer the real one than the gap without.", "r²SCAN can choose the wrong magnetic order, or give one to a crystal that really has none."], "caution": "Some of these results are doubtful; see the notes after them.", "structure": {"cell": {"a": 11.061, "b": 11.122, "c": 5.176}, "sites": [["Sr", "4e", 0, 0.161, 0], ["Al", "4c", 0.25, 0.25, 0.4943], ["Al", "4d", 0.1461, 0, 0.5296], ["Al", "4e", 0, 0.3584, 0.4514], ["Cm", "4d", 0.3384, 0, 0.9776], ["O", "2a", 0, 0, 0.6494], ["O", "2b", 0, 0.5, 0.3007], ["O", "4d", 0.1547, 0, 0.1966], ["O", "4e", 0, 0.3695, 0.7868], ["O", "8f", 0.1259, 0.2911, 0.304], ["O", "8f", 0.2166, 0.1231, 0.6882]], "relaxed_in": "r²SCAN", "starting_structure": "a guess, made by putting other elements into another crystal's structure, with its cell estimated from like compounds, by learned potentials and a fit to DFT's volumes"}, "values": {"is_altermagnet": true, "largest_spin_moment_within_a_sphere_μB": 6.41, "wave_type": "d", "mean_splitting_in_the_top_1_eV_of_filled_states_eV": 0.006, "mean_splitting_in_the_bottom_1_eV_of_empty_states_eV": 0.003, "largest_splitting_in_those_filled_states_eV": 0.061, "is_clearly_below_other_sorts_of_order": false, "best_other_order_less_best_altermagnet_meV_per_magnetic_atom": -0.1}, "ground_state": {"method": "r²SCAN", "program": "dft", "energy_above_hull_meV_per_atom": 3, "magnetic_order": "antiferromagnetic"}, "notes_on_the_results": {"notes": ["It is an altermagnet, of d-wave type. No translation or inversion takes one spin's atoms to the other's, but a twofold rotation does. So the two spins' bands are split, with a sign that changes across two surfaces through Γ. Of the orders that were searched, the best that isn't an altermagnet lies within 0.5 meV per Cm of it, which is too close to rank. That compares the best order of each sort on the structure and k-points of the search's rougher runs, and so leaves out what each gains by relaxing. An order that alternates from cell to cell is no altermagnet. For each of the 5 distinct ways to double the cell, the one that is most like this order was also run, with no atom moved from this order's own relaxed structure. The lowest of those, which alternates across the (001) planes, lies within 0.5 meV per Cm of it, which is too close to rank. The energy that is given for the best other order counts the lowest of the doubled cells too.", "The splittings leave out spin–orbit coupling, and are between each band and the same band of the other spin at its k-point. A mean splitting is over a mesh of 251 k-points that is skewed to keep off the planes where symmetry allows no splitting. The largest splitting found in the top 1 eV of the filled states is 0.061 eV, between −1.03 and −0.97 eV from the valence top, at a point near k = (0.81, 0.03, 0.23). Bands are paired in order of energy, which understates a splitting where they cross. Here k is in the reciprocal axes of the conventional cell."]}, "run_times": {"this_property": ["r²SCAN single point with band energies (24 atoms, 128 k-points, bands at 125 k-points, spin-polarised): 2.8 min on 16 vCPUs (Intel Xeon).", "r²SCAN single point, 6 runs (spin-polarised): from 21 s to 1.7 min (both of those: 48 atoms, 32 k-points) on 16 vCPUs, summing to 6.7 min.", "Together these used 2.5 vCPU-hours."]}}